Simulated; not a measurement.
{"material": "amorphous Si₅₀N₃₄H₁₆ at 2.310 g/cm³", "family": "covalent amorphous films", "design": {"base": "Si", "second": "H", "second_percent": 16, "third": "N", "third_percent": 34, "fourth": null, "fourth_percent": 0, "packing": 88}, "nominal_atomic_percent": {"H": 16.0, "N": 34.0, "Si": 50.0}, "method": "One cell of this glass, which learned potentials quenched from the melt and DFT then relaxed. One cell's values scatter about the glass's. Springs hindered gas molecules from forming while it was hot, and where there is Si they also hinder any O from bonding to C or H. The density is an input. So fast a quench leaves far more dangling bonds than a real film has, and the composition may really crystallise or unmix. VASP then calculated the cells in r²SCAN+rVV10 at one k-point, without spin. A cell counts as relaxed if no force is over 0.15 eV/Å. A learned potential proposes how the ions follow a strain or a field, and directions in which it slides are pinned. That can leave one cell's modulus a fifth too high. The moduli are Voigt's averages, an upper bound. Neighbours are counted within 0.4 Å of the sum of their covalent radii but not across four-membered rings, and their means are over the atoms other than hydrogen. The mean bond length averages each kind of bond's median, and leaves out bonds to hydrogen. The formation energy is from the elements' crystals and molecules, whose runs had their own cutoff and k-meshes, with no correction. The electrons' responses are plain r²SCAN's. The spectrum is of independent electrons on a finer mesh, with the empty bands raised by HSE06's shift. The index is at 633 nm, from ε∞ in a finite field, with that spectrum's dispersion. A defect's absorption can pull a cell's index below √ε∞.", "check_against_measurements": {"summary": "Against measurements on deposited films, at their measured densities, this method's mean error, and its root-mean-square error in a change, were: Young's modulus 15% high and 31% (9 cases, and 4 with no value); index 31% high and 76% (10 cases, and 7 with no value); dielectric constant κ 4% low and 23% (13 cases, and 1 with no value). Over amorphous materials of all sorts, they were 1% high and 2% for 50 bond lengths, and 1% high and 13% for 53 coordination numbers. The index did no better than predicting no change. No formation energy or thermal conductivity was compared.", "properties": {"Young's modulus": {"bar": "missed, with an error in a change of 31%, against a bar of 22% and 143% for predicting no change", "least_change_taken_as_resolved": "37%"}, "dielectric constant κ": {"bar": "missed, with an error in a change of 23%, against a bar of 15% and 40% for predicting no change", "least_change_taken_as_resolved": "27%"}, "mean bond length": {"bar": "missed, with an error in a change of 2.7% among films, against a bar of 2% and 22% for predicting no change", "least_change_taken_as_resolved": "4%"}, "mean coordination number": {"bar": "missed, with an error in a change of 13% (15% among films), against a bar of 10% and 69% for predicting no change", "least_change_taken_as_resolved": "17%"}}, "failed": {"refractive index": "an error in a change of 76%, against a bar of 3.5% and 18% for predicting no change"}}, "atoms_in_the_cell": {"H": 18, "N": 38, "Si": 56}, "density_g_per_cm3": 2.31, "youngs_modulus_gpa": 127.342, "mean_coordination": 3.596, "mean_bond_length_angstrom": 1.936, "formation_energy_ev_per_atom": -0.515, "pressure_gpa": -1.306, "static_dielectric_constant": 8.438, "refractive_index": 2.59, "bulk_modulus_gpa": 86.595, "shear_modulus_gpa": 50.738, "electronic_dielectric_constant": 5.573, "hse06_gap_between_levels_at_gamma_ev": 2.093, "failures": [], "structure_from_the_learned_potential": {"cubic_cell_side_angstrom": 11.513, "positions_angstrom": {"H": [[7.942, 4.242, 10.406], [2.802, 1.468, 1.369], [0.191, 11.309, 1.417], [9.991, 1.353, 1.575], [0.246, 8.461, 3.713], [1.879, 5.758, 7.715], [1.778, 1.016, 7.189], [8.235, 10.021, 0.009], [9.35, 5.659, 0.795], [7.878, 1.673, 8.097], [7.918, 9.695, 8.351], [8.139, 8.059, 2.735], [5.72, 7.741, 8.81], [10.516, 7.334, 9.997], [11.156, 7.26, 1.433], [10.206, 2.431, 3.976], [5.56, 2.405, 0.302], [3.491, 1.977, 7.813]], "N": [[5.256, 9.397, 4.488], [6.092, 11.24, 10.726], [0.856, 11.424, 2.18], [5.239, 8.574, 11.245], [2.782, 8.826, 4.424], [3.556, 11.069, 2.958], [8.449, 1.475, 3.874], [4.127, 5.575, 1.172], [7.25, 8.537, 6.075], [1.311, 6.682, 5.341], [6.577, 2.162, 5.945], [9.949, 9.216, 6.749], [1.866, 6.673, 2.699], [8.629, 3.503, 1.949], [6.304, 3.399, 3.427], [7.874, 10.315, 3.692], [3.917, 9.339, 7.09], [3.81, 0.161, 5.838], [11.104, 2.3, 3.514], [5.884, 9.954, 1.688], [4.21, 8.024, 2.336], [6.051, 5.972, 10.777], [5.912, 0.12, 7.839], [7.419, 7.738, 3.376], [3.829, 2.392, 4.012], [11.511, 4.699, 1.832], [4.204, 5.508, 3.96], [1.642, 6.448, 11.495], [1.597, 0.872, 4.602], [8.168, 11.283, 6.229], [3.305, 10.693, 0.188], [10.581, 11.227, 4.733], [1.242, 10.165, 6.559], [7.599, 0.636, 1.429], [3.762, 11.298, 8.988], [2.144, 9.069, 9.351], [5.885, 0.647, 3.688], [3.536, 6.728, 9.93]], "Si": [[6.939, 9.046, 4.427], [5.586, 3.597, 6.409], [5.652, 8.158, 1.396], [0.462, 5.171, 5.125], [2.575, 10.6, 10.081], [6.624, 6.849, 6.173], [3.137, 3.594, 10.072], [6.823, 1.966, 4.258], [7.734, 11.411, 11.361], [2.321, 6.765, 6.726], [7.78, 6.204, 4.154], [6.582, 4.588, 9.895], [10.781, 0.629, 8.139], [4.807, 3.866, 4.21], [6.81, 5.105, 7.66], [9.007, 5.499, 7.483], [1.937, 7.412, 9.967], [1.086, 2.512, 10.102], [8.838, 11.438, 4.613], [1.659, 3.614, 6.37], [9.81, 5.929, 5.369], [0.74, 6.277, 1.448], [5.228, 2.69, 10.384], [0.208, 2.764, 7.91], [9.667, 0.935, 10.211], [5.144, 7.326, 10.09], [3.156, 5.603, 11.225], [2.159, 2.535, 4.382], [0.537, 0.266, 10.1], [4.399, 6.293, 5.614], [5.303, 0.541, 9.426], [2.57, 0.034, 1.637], [3.973, 9.425, 3.302], [7.162, 0.957, 7.025], [9.943, 4.327, 1.102], [7.289, 4.495, 2.528], [0.543, 3.771, 3.246], [2.091, 0.134, 6.052], [4.403, 10.981, 7.331], [1.502, 7.76, 4.025], [3.572, 6.42, 2.575], [10.301, 7.515, 7.006], [5.05, 10.224, 0.146], [5.916, 5.85, 1.0], [10.563, 4.533, 8.826], [0.203, 0.622, 3.68], [3.585, 3.457, 7.723], [8.269, 9.658, 6.928], [4.245, 0.661, 4.15], [6.767, 11.137, 2.595], [8.711, 1.763, 2.15], [10.416, 3.165, 10.684], [2.253, 9.004, 7.565], [11.031, 10.531, 6.388], [4.131, 8.58, 5.541], [11.43, 6.726, 8.967]]}}, "structure_relaxed_by_dft": {"cubic_cell_side_angstrom": 11.513, "positions_angstrom": {"H": [[7.969, 4.224, 10.368], [2.832, 1.471, 1.331], [0.189, 11.372, 1.398], [10.005, 1.355, 1.57], [0.241, 8.474, 3.718], [1.906, 5.766, 7.747], [1.818, 0.984, 7.213], [8.227, 10.016, 11.481], [9.317, 5.665, 0.764], [7.906, 1.726, 8.088], [7.859, 9.685, 8.383], [8.193, 8.08, 2.743], [5.733, 7.743, 8.782], [10.53, 7.332, 10.044], [11.134, 7.283, 1.41], [10.208, 2.429, 4.022], [5.531, 2.492, 0.323], [3.492, 1.992, 7.805]], "N": [[5.264, 9.36, 4.489], [6.075, 11.263, 10.741], [0.857, 11.461, 2.166], [5.272, 8.569, 11.242], [2.804, 8.785, 4.422], [3.557, 11.062, 2.958], [8.444, 1.479, 3.876], [4.13, 5.556, 1.179], [7.252, 8.531, 6.069], [1.325, 6.651, 5.334], [6.564, 2.174, 5.935], [9.929, 9.231, 6.778], [1.854, 6.692, 2.684], [8.63, 3.511, 1.948], [6.284, 3.394, 3.408], [7.871, 10.322, 3.698], [3.917, 9.35, 7.108], [3.817, 0.154, 5.835], [11.098, 2.301, 3.541], [5.885, 9.942, 1.695], [4.216, 8.014, 2.329], [6.084, 5.985, 10.774], [5.898, 0.173, 7.856], [7.463, 7.739, 3.366], [3.821, 2.387, 4.009], [11.484, 4.718, 1.83], [4.176, 5.505, 3.983], [1.634, 6.425, 11.482], [1.597, 0.854, 4.603], [8.135, 11.282, 6.238], [3.306, 10.661, 0.2], [10.567, 11.233, 4.742], [1.237, 10.143, 6.546], [7.607, 0.622, 1.437], [3.759, 11.312, 9.013], [2.15, 9.054, 9.344], [5.881, 0.643, 3.685], [3.557, 6.731, 9.962]], "Si": [[6.955, 9.038, 4.419], [5.588, 3.616, 6.397], [5.662, 8.153, 1.402], [0.449, 5.151, 5.11], [2.568, 10.592, 10.095], [6.607, 6.841, 6.138], [3.127, 3.61, 10.025], [6.815, 1.964, 4.248], [7.729, 11.415, 11.356], [2.318, 6.754, 6.727], [7.803, 6.195, 4.159], [6.606, 4.603, 9.879], [10.802, 0.619, 8.137], [4.792, 3.851, 4.202], [6.834, 5.136, 7.643], [9.037, 5.515, 7.52], [1.945, 7.395, 9.96], [1.107, 2.465, 10.12], [8.824, 11.441, 4.626], [1.631, 3.592, 6.349], [9.829, 5.949, 5.383], [0.72, 6.293, 1.436], [5.23, 2.732, 10.385], [0.236, 2.753, 7.923], [9.662, 0.924, 10.198], [5.166, 7.332, 10.077], [3.157, 5.585, 11.233], [2.145, 2.521, 4.37], [0.516, 0.223, 10.109], [4.384, 6.254, 5.647], [5.287, 0.577, 9.448], [2.579, 0.04, 1.631], [3.981, 9.413, 3.298], [7.164, 0.984, 7.035], [9.929, 4.335, 1.078], [7.292, 4.489, 2.542], [0.531, 3.76, 3.218], [2.095, 0.117, 6.049], [4.402, 10.995, 7.348], [1.494, 7.753, 4.032], [3.559, 6.422, 2.576], [10.264, 7.518, 7.042], [5.052, 10.212, 0.146], [5.907, 5.848, 0.988], [10.597, 4.529, 8.821], [0.197, 0.622, 3.68], [3.561, 3.479, 7.67], [8.24, 9.659, 6.96], [4.244, 0.658, 4.155], [6.766, 11.133, 2.597], [8.716, 1.766, 2.147], [10.447, 3.161, 10.69], [2.24, 8.998, 7.559], [11.024, 10.529, 6.388], [4.129, 8.578, 5.565], [11.428, 6.735, 8.987]]}}, "run_times": ["melt and quenches on learned NEPs in LAMMPS, and an anneal on PET-MAD-S 1.6, 6 runs (112 atoms): 2,759 to 3,223 s each on 4 vCPUs (Intel Xeon).", "r²SCAN+rVV10 relaxation in VASP, 6 runs (112 atoms): 344 to 1,599 s each on 16 vCPUs (AMD EPYC, Intel Xeon).", "r²SCAN response to a field in VASP, 4 runs (112 atoms): 953 to 2,195 s each on 16 vCPUs (AMD EPYC, Intel Xeon).", "r²SCAN+rVV10 force constants in VASP, 4 runs (112 atoms): 512 to 578 s each on 16 vCPUs (AMD EPYC, Intel Xeon).", "r²SCAN+rVV10 elastic constants in VASP, 6 runs (112 atoms): 909 to 1,390 s each on 16 vCPUs (AMD EPYC, Intel Xeon).", "HSE06 levels in VASP, 4 runs (112 atoms): 105 to 166 s each on 16 vCPUs (AMD EPYC, Intel Xeon).", "r²SCAN optical spectrum in VASP, 4 runs (112 atoms): 416 to 792 s each on 16 vCPUs (AMD EPYC).", "r²SCAN response to a field in VASP (again, by damped steps, as the Born charges had missed their sum rule), 2 runs (112 atoms): 2,310 to 3,801 s each on 16 vCPUs (AMD EPYC, Intel Xeon)."]}